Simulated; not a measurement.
{"formula": "HfC", "space_group": "Fm-3m", "property": "electron–phonon coupling and superconductivity", "method": {"name": "Harmonic phonons and their coupling to the electrons by linear response in r²SCAN, without spin–orbit coupling, and then the isotropic Eliashberg equations, with an assumed μ* of 0.13, the conventional value (arXiv:cond-mat/9604124), which we take at the phonons' root mean square energy", "program": "dft", "known_error": "In our tests on 39 superconductors it gave 0.3 to 5.5 times the measured transition temperature, and typically 1.3 times, on 20 its λ was typically 1.5 times the value inferred from experiment, and a few metals that hardly superconduct, or don't, got transitions of up to 12 K."}, "notes": ["The mesh of phonons stands for a supercell 13 Å wide. The electrons' smearing of 0.4 eV, with which the phonons were calculated, can hide a weak charge-density wave. For the sums over the Fermi surface, the phonons and their coupling were interpolated onto a much denser mesh.", "A transition temperature of zero means that none was found down to 0.1 K."], "structure": {"cell": {"a": 4.641}, "sites": [["Hf", "4a", 0, 0, 0], ["C", "4b", 0.5, 0.5, 0.5]], "relaxed_in": "r²SCAN", "starting_structure": "a calculated one from the Materials Project"}, "values": {"electron_phonon_coupling_lambda": 0.19, "lambda_by_the_element_that_moves": {"Hf": 0.07, "C": 0.12}, "three_lowest_branches_share_of_lambda_percent": 35, "most_strongly_coupled_share_of_the_zone_that_gives_half_of_lambda_percent": 9, "superconducting_temperature_K": 0.0, "superconducting_temperature_at_other_mu_star_K": {"0.10": 0, "0.16": 0}, "superconducting_temperature_anisotropic_K": 0.0, "sommerfeld_coefficient_with_phonon_enhancement_mJ_per_K2_per_mol_of_formula_units": 0.65, "states_of_both_spins_at_fermi_level_per_eV_per_atom": 0.12, "plasma_energy_eV": 3.7, "root_mean_square_fermi_speed_1e6_m_per_s": 0.74, "coupling_weighted_logarithmic_mean_phonon_energy_meV": 39, "coupling_weighted_root_mean_square_phonon_energy_meV": 52, "lambda_times_mean_square_phonon_energy_meV2": 510, "phonon_energy_below_which_half_of_lambda_lies_meV": 58, "highest_phonon_energy_meV": 88}, "measured": ["The measured resistivity is 37 μΩ cm, at an unstated temperature, on a bulk sample (quoted by Magnuson et al., arXiv:2112.14099, 2021).", "A measured resistivity includes scattering by defects, and in a magnet by spins.", "Measured: Sommerfeld coefficient 0.375 mJ/(K²·mol of atoms) (B1 (NaCl type)).", "Measured: Sommerfeld coefficient 0.375 mJ/(K²·mol of atoms) (per mole of metal atoms; nearly stoichiometric, composition closest to 1:1)."], "ground_state": {"method": "r²SCAN", "program": "dft", "energy_above_hull_meV_per_atom": 0, "magnetic_order": "none"}, "notes_on_the_results": {"notes": ["With an eighth of the points on the mesh for the Fermi surface, λ comes out 3% higher. The full mesh's density of states is within 3% of the converged one. The phonons' own mesh wasn't refined."]}, "run_times": {"this_property": ["r²SCAN single point (2 atoms, 7×7×7 k-mesh): 3 s on 4 vCPUs (Intel Xeon 6975P-C).", "r²SCAN relaxation, 2 runs (2 atoms): 4 s (20×20×20 k-mesh, 2 steps) and 6 s (15×15×15 k-mesh, 4 steps) on 4 vCPUs (Intel Xeon).", "r²SCAN DFPT electron–phonon coupling with its ground state, Boltzmann resistivity and Eliashberg equations (2 atoms, 12×12×12 k-mesh, 4×4×4 q-mesh, 30×30×30 fine k- and q-mesh): 5.2 min on 16 vCPUs (AMD EPYC).", "Together these used 84 vCPU-minutes."]}}